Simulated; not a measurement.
{"formula": "Y2NiRhO6", "space_group": "C2/m", "property": "magnetic ground state among collinear orders", "method": {"name": "r²SCAN+U (U = 2.4 eV on Ni)", "program": "dft", "known_error": "On oxides and halides with a U in our tests, it told rightly whether a magnet has a net moment or is an antiferromagnet in 158 of 184, missed measured ordered moments by 0.3 μB on average, and gave an order to 10 of 11 that really have none. Its competing phases and elements may have used any of our builds. Put on one zero, their energies agreed within 0.13 meV per atom in nine of ten, but about one magnetic run in fifty ended in another state."}, "notes": ["The moments are spins alone, and a site's is that within a sphere whose radius is about 0.4 of its atom's shortest bond. That holds only a third to three quarters of a 4d or 5d ion's spin.", "A label such as O1 counts that element's sites, in the structure's order."], "caution": "Some of these results are doubtful; see the notes after them.", "values": {"magnetic_order": "antiferromagnetic", "kind_of_order_is_decided_in_this_method": true, "net_moment_μB_per_formula_unit": 0.0, "site_moments_μB": {"Ni": [1.62, -1.62], "Rh": [0.49, -0.49], "O1": [0.1, -0.1]}, "list_of_orders": [{"order": "the ground state's order (spins opposed in half of the Ni–Rh pairs at 3.85 Å, none at 3.88 Å, all of the Ni–Ni pairs at 5.43 Å, 2/3 at 5.45 Å and half at 5.48 Å)", "energy_meV_per_magnetic_atom": -39}, {"order": "spins opposed in all of the Ni–Rh pairs at 3.85 Å, none at 3.88 Å, none of the Ni–Ni pairs at 5.43 Å, 2/3 at 5.45 Å and all at 5.48 Å", "energy_meV_per_magnetic_atom": -29}, {"order": "spins opposed in all of the Ni–Rh pairs at 3.85 Å, all at 3.88 Å, none of the Ni–Ni pairs at 5.43 Å, none at 5.45 Å and none at 5.48 Å", "energy_meV_per_magnetic_atom": -23}, {"order": "parallel spins", "energy_meV_per_magnetic_atom": 0}]}, "structure": {"cell": {"a": 9.541, "b": 5.381, "c": 5.444, "beta": 125.01}, "sites": [["Y", "4i", 0.2503, 0, 0.7236], ["Ni", "2a", 0, 0, 0], ["Rh", "2d", 0, 0.5, 0.5], ["O", "4i", 0.2576, 0, 0.1392], ["O", "8j", 0.0707, 0.2506, 0.321]], "relaxed_in": "r²SCAN+U (U = 2.4 eV on Ni)", "starting_structure": "a calculated one from the Alexandria database"}, "ground_state": {"method": "r²SCAN+U", "program": "dft", "energy_above_hull_meV_per_atom": 89}, "notes_on_the_results": {"notes": ["By their coarse meshes of k-points, the list's energies can be several meV off.", "Another structure of this formula, one built by analogy with a form of La₂NiRhO₆, in space group P2_1/c, lies 73 meV per atom below the crystal.", "Spins are opposed in all of the Ni–Ni pairs at 5.38 Å and in all at 5.44 Å. The spins form alternating (1 1 −1) layers, 3.8 Å apart. The pairs that O bridges at over 140° are Ni–O–Rh at 3.83 Å (148°), half opposed; and Ni–O–Rh at 3.91 Å (143°), all parallel.", "This is the lowest state found from 11 collinear starts. The list's distances and energies, per Ni, are from rougher runs with fewer k-points, on the structure relaxed from parallel spins. With the two compared states relaxed and with the full k-points, this state lies 70 meV per Ni below parallel spins. Started afresh on this state's own structure, with no atom moved, parallel spins lie 80 meV per Ni above it. The list leaves out further states, from −21 up.", "In its magnetic order, a distortion strains the crystal by up to 1.5% and shifts atoms by up to 0.05 Å, which is averaged out in the structure that is given.", "The electrons with a U may settle in several states, and this is the lowest that a search found in this cell.", "The crystal has moments on Rh, which has no U, and in our tests on such compounds so narrow a gap in r²SCAN+U was typically a seventh of HSE06's.", "The ground state leaves out spin–orbit coupling, which is strong on Rh, and can change or remove the moments, and with them the order and any gap."]}}